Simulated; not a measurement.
{"formula": "Sr4SeS3", "space_group": "C2/m", "property": "effective masses", "method": {"name": "r²SCAN+rVV10 without spin–orbit coupling or phonons, as the bare bands' conductivity masses, averaged over each edge's carriers at 300 K", "program": "The DFT code and BoltzTraP2 26.3.1", "known_error": "In our tests against HSE06 with spin–orbit coupling, r²SCAN's mean masses were 8% off for the electrons of 12 semiconductors and 13% off for the holes of nine, which were mostly too light."}, "notes": ["A carrier's mass is the harmonic mean over directions.", "The distance to the next band is the least at one k-point, among the states within 0.1 eV of the edge.", "Coordinates of k are in the reciprocal axes of the conventional cell.", "The remaining notes are on the crystal's structure and ground state.", "The gap in r²SCAN+rVV10 is typically 20 to 30% too narrow, by our tests."], "structure": {"cell": {"a": 14.241, "b": 4.293, "c": 7.44, "beta": 100.04}, "sites": [["Sr", "4i", 0.1255, 0, 0.3804], ["Sr", "4i", 0.3714, 0, 0.129], ["Se", "2a", 0, 0, 0], ["S", "2d", 0, 0.5, 0.5], ["S", "4i", 0.2514, 0, 0.7491]], "relaxed_in": "r²SCAN+rVV10", "starting_structure": "a calculated one from the Materials Project"}, "values": {"electron_mass_mₑ": 0.41, "electron_density_of_states_mass_mₑ": 1.0, "effective_density_of_conduction_states_at_300_K_per_cm3": 2.5e+19, "conduction_bottom_at": "zone-boundary point k = (0.5, 0.5, −0.5)", "distance_to_the_next_conduction_band_eV": 0.84, "hole_mass_mₑ": 0.93, "hole_masses_by_direction_mₑ": {"along b": 0.72, "at 2° from [10−1]": 0.95, "at 24° from the normal to the ab plane": 1.2}, "hole_density_of_states_mass_mₑ": 1.1, "effective_density_of_valence_states_at_300_K_per_cm3": 3.1e+19, "valence_top_at": "Γ", "distance_to_the_next_valence_band_eV": 0.0}, "ground_state": {"method": "r²SCAN+rVV10", "program": "dft", "energy_above_hull_meV_per_atom": 5, "magnetic_order": "none"}, "run_times": {"this_property": ["r²SCAN+rVV10 single point with band energies (8 atoms, 48 k-points, bands at 69 k-points): 14 s on 4 vCPUs (AMD EPYC).", "r²SCAN+rVV10 single point with band energies, 4 runs (8 atoms, 48 k-points): from 8 s (bands at 287 k-points) to 12 s (bands at 320 k-points) on 16 vCPUs (AMD EPYC), summing to 38 s.", "BoltzTraP2, band interpolation and Boltzmann transport (8 atoms, 4 bands, 577 irreducible k-points): 6 s on 4 vCPUs (Intel Xeon).", "Together these used 11 vCPU-minutes."]}}